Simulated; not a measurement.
{"formula": "ScV4Mn5", "space_group": "P4/mmm", "property": "optical response and colour of a metal", "method": {"name": "r²SCAN", "program": "dft", "known_error": "In our tests on 21 metals, its reflectance near 633 nm missed the measured one by 4 percentage points in the median, but by 19 to 28 in copper, TiN and AuAl₂, and in an earlier test by 38 in VN."}, "notes": ["The spectrum is that of independent particles, without local fields or spin–orbit coupling. The free electrons' damping isn't calculated, but taken as 0.1 eV. The transitions between bands are smeared by 0.1 eV, and their lifetimes, which would smooth peaks and dips, are left out.", "A reflectance is a flat surface's at normal incidence, and the colour is that of its mirror reflection in daylight. They and ε are means over polarisations. The film is free-standing and has that mean ε, and the sunlight is AM1.5G. The sphere is far smaller than the wavelength, and a value for a range is a mean over photon energy. The dip is the lowest clear local minimum from 390 to 750 nm, and its place is only rough.", "These are the figures of the magnetic order that is given, and can change much with that order. The plasma energy and colour can be far off if the moments are false.", "The lowest plasmon is taken as the first energy at which ε₁ rises through zero with an ε₂ under 2, or under 5 if that zero is sharp. The strongest peak of energy loss can lie far higher. Over 8 eV ε₁ often grazes zero, so the plasmon can be many eV wide, and another zero could have counted. Its energy hasn't been tested against measurement.", "The remaining notes are on the crystal's structure and ground state.", "r²SCAN can give a metal moments that are too large, or that the real one lacks, and can choose the wrong order.", "r²SCAN's large moments on V or Mn made several metals' volumes over 5% too large in our tests."], "values": {"unscreened_plasma_energy_of_free_electrons_eV": 4.09, "least_unscreened_plasma_energy_over_polarisations_eV": 2.25, "polarisation_of_plasmon_and_onset": "across c", "lowest_plasmon_eV": 14.85, "interband_onset_eV": null, "reflectance_percent": {"450 nm": 46, "550 nm": 46, "633 nm": 48, "650 nm": 49}, "permittivity_at_633_nm": {"ε1": 3.7, "ε2": 17}, "dip_in_reflectance": {"wavelength_nm": 480, "reflectance_percent": 45}, "interband_ε2": {"0.5 eV": 40, "0.75 eV": 31, "1 eV": 28, "1.25 eV": 21, "1.5 eV": 19, "2 eV": 16, "3 eV": 20, "5 eV": 9.2}, "colour_CIELAB": {"L*": 74, "a*": 1, "b*": 0, "C*": 1}, "sunlight_absorbed_by_an_opaque_piece_percent": 46, "daylight_through_a_10_nm_film_percent": 27, "width_of_hyperbolic_range_eV": 0.0, "absorption_of_a_small_sphere_in_water_um2_per_um3": {"400 to 700 nm": 12, "700 to 1350 nm": 6.5}, "mean_interband_ε2_from_800_to_2500_nm": 27}, "structure": {"cell": {"a": 3.043, "c": 15.765}, "sites": [["Sc", "1a", 0, 0, 0], ["V", "2g", 0, 0, 0.2146], ["V", "2g", 0, 0, 0.4056], ["Mn", "1d", 0.5, 0.5, 0.5], ["Mn", "2h", 0.5, 0.5, 0.1301], ["Mn", "2h", 0.5, 0.5, 0.3127]], "relaxed_in": "r²SCAN", "starting_structure": "a guess, made by putting other elements into a known structure and scaling its cell"}, "ground_state": {"method": "r²SCAN", "program": "dft", "energy_above_hull_meV_per_atom": 25, "magnetic_order": "ferrimagnetic"}, "notes_on_the_results": {"notes": ["The free electrons' plasma energy is 4.09 eV (4.8 across c and 2.3 along c). The plasmon is given for light polarised across c, where the crystal conducts best. That polarisation's ε₁ first rises through zero at 1.24 eV, but with an ε₂ of 13 that is too damped to count as a plasmon. The lowest zero that is sharp, or has little loss, is the plasmon at 14.85 eV.", "Up to 8 eV, the mean ε₂ of the transitions between bands has local peaks of 20 at 3.0 eV and 4.4 at 7.4 eV. For light polarised across c, the ε₂ of the transitions between bands is already over 1 at 0.3 eV, the lowest energy that is looked at, so no onset is given. A clear window, in which it stays under 1 just above the plasmon, is looked for only where the plasmon lies under 5 eV.", "The absorption of a small sphere of it in water has no strong, clear peak between 0.5 and 5 eV, but rises to 54 μm² per μm³ by 5 eV. The sphere's plasmon needs ε₁ near −3.5 and a small ε₂.", "From 0.32 eV to 1.13 eV, ε₁ is negative for one polarisation and positive for another, and that is the widest of several such stretches. But to count as hyperbolic it has to be larger in size than ε₂ in both, and no such range is 0.05 eV wide. Within that stretch it comes nearest at 0.73 eV, where ε is −33 + 31i across c and 27 + 44i along c."]}, "run_times": {"this_property": ["r²SCAN single point with independent-particle optics (10 atoms, 576 k-points, 288-point k-mesh for the optics, 172 bands, k·p interpolation between the k-points, spin-polarised): 4.7 min on 4 vCPUs (AMD EPYC)."]}}